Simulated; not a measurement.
{"formula": "SrYZn10", "space_group": "Pmmm", "property": "relaxed structure and formation energy", "method": {"name": "r²SCAN", "program": "dft", "known_error": "On alloys and other crystals with few anions or none in our tests, it missed measured formation enthalpies by 0.05 eV per atom and volumes by 1.5% on average. Its competing phases and elements may have used any of our builds. Put on one zero, their energies agreed within 0.13 meV per atom in nine of ten, but about one magnetic run in fifty ended in another state."}, "notes": ["A learned potential took the relaxation's first steps, and DFT finished it. No distortion of lower symmetry was looked for, except any that an order of spins or orbitals brings, so the crystal may be unstable against one.", "The hull is built from a list of measured and predicted phases of these elements, in the same method. Most of those were relaxed by a learned potential and then loosely by DFT, which in a few left the potential's cell as it was.", "In our tests the cohesive energies of 22 transition metals missed by 0.4 eV per atom on average, and a compound carries its elements' errors in proportion.", "The states at the Fermi level are averaged over about 0.1 eV.", "A label such as Zn1 counts that element's sites, in the structure's order.", "The formation energy is relative to fcc Sr (ferromagnetic in r²SCAN, unlike the real metal; the moments lower that metal by about 8 meV per Sr atom), hcp Y (ferromagnetic in r²SCAN, unlike the real metal; the moments lower that metal by about 40 meV per Y atom) and hcp Zn.", "Our list of phases has no other structure of this formula, so none was compared."], "structure": {"cell": {"a": 4.165, "b": 5.376, "c": 9.285}, "sites": [["Sr", "1a", 0, 0, 0], ["Y", "1g", 0, 0.5, 0.5], ["Zn", "1d", 0.5, 0, 0.5], ["Zn", "1f", 0.5, 0.5, 0], ["Zn", "2q", 0, 0, 0.3381], ["Zn", "2r", 0, 0.5, 0.1719], ["Zn", "4v", 0.5, 0.2572, 0.2604]], "relaxed_in": "r²SCAN", "before_relaxation": {"source": "a guess, made by putting other elements into a known structure and scaling its cell", "space_group": "Pmmm", "cell": {"a": 4.288, "b": 5.4, "c": 9.333}, "sites": [["Sr", "1a", 0, 0, 0], ["Y", "1g", 0, 0.5, 0.5], ["Zn", "1d", 0.5, 0, 0.5], ["Zn", "1f", 0.5, 0.5, 0], ["Zn", "2q", 0, 0, 0.3324], ["Zn", "2r", 0, 0.5, 0.1655], ["Zn", "4v", 0.5, 0.2551, 0.2572]]}}, "values": {"formation_energy_eV_per_atom": -0.29, "energy_above_hull_meV_per_atom": 12, "cohesive_energy_eV_per_atom": 2.01, "band_gap_eV": 0.0, "states_at_fermi_level_per_eV_per_atom": 0.31, "unenhanced_sommerfeld_coefficient_mJ_per_K2_per_mol_of_atoms": 0.73, "density_g_per_cm3": 6.63, "volume_Å3_per_atom": 17.32, "magnetic_order": "none", "dimensions_of_bonding": 3, "is_polar": false, "nearest_neighbours_Å": {"Zn–Zn": 2.57, "Y–Zn": 3.05, "Sr–Zn": 3.13}, "neighbours": {"Sr": "18 Zn at 3.13 to 3.48 Å", "Y": "18 Zn at 3.05 to 3.40 Å", "Zn1": "8 Zn (4 at 2.57 and 4 at 2.62 Å) and 4 Y at 3.40 Å [icosahedron]", "Zn2": "8 Zn (4 at 2.62 and 4 at 2.75 Å) and 4 Sr at 3.40 Å [icosahedron]", "Zn3": "9 Zn (6 at 2.57 to 2.60 and 3 at 3.01 to 3.10 Å), 2 Y at 3.08 Å and 1 Sr at 3.14 Å", "Zn4": "9 Zn (6 at 2.59 to 2.62 and 3 at 3.10 to 3.19 Å), 1 Y at 3.05 Å and 2 Sr at 3.13 Å", "Zn5": "8 Zn at 2.59 to 2.77 Å, 2 Y at 3.32 Å and 2 Sr at 3.48 Å [icosahedron]"}, "lowest_mixture_of_other_formulas": [{"formula": "SrZn5", "space_group": "Pnma", "share_of_atoms": 0.5, "formation_energy_eV_per_atom": -0.26, "structure_is_from": "the Materials Project"}, {"formula": "YZn5", "space_group": "P6/mmm", "share_of_atoms": 0.5, "formation_energy_eV_per_atom": -0.345, "structure_is_from": "the Materials Project"}], "energy_above_that_mixture_meV_per_atom": 12}, "notes_on_the_results": {"notes": ["No lower state came from starting with parallel spins."]}, "run_times": {"relaxation_and_ground_state": ["The learned potential PET-MAD, first guess at the structure, which DFT may not use (12 atoms): 17 s on 4 vCPUs (Intel Xeon).", "r²SCAN single point, 4 runs (12 atoms): from 14 s (168 k-points, light settings) to 24 s (168 k-points, spin-polarised, light settings) on 4 vCPUs (AMD EPYC), summing to 81 s.", "r²SCAN single point (12 atoms, 432 k-points): 10 s on 16 vCPUs (AMD EPYC).", "r²SCAN relaxation, 2 runs (12 atoms, 5 steps): 13 s (180 k-points) and 16 s (432 k-points) on 16 vCPUs (AMD EPYC).", "r²SCAN single point with band energies (12 atoms, 210 k-points, bands at 210 k-points): 15 s on 16 vCPUs (AMD EPYC).", "Together these used 21 vCPU-minutes."]}}